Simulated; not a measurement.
{"subject": "Diffusion of one Ni adatom at an A step (with a square microfacet) of Hf(0001)", "series": ["Adatoms at an A step (with a square microfacet) of Hf(0001), in which the adatom changes", "Ni adatoms at an A step (with a square microfacet) of metals' close-packed faces, in which the substrate's metal changes"], "substrate": "The cell has Hf₁₀₈ and one adatom, in 9.48 × 22.45 Å at 90°, and is 25.9 Å high. It was cut from the hcp crystal (a = 3.160 Å in PBEsol, and r²SCAN+rVV10's c/a of 1.577), with close-packed rows along x, and its lowest 54 atoms are held. The slab is the vicinal (1 0 -1 8) face, whose straight steps have no kinks and lie only four or five rows apart. The clean slab was relaxed in each semilocal method, also from one random shake, which found nothing lower by over 0.02 eV. No other reconstruction was tried, whatever the real face does.", "method": {"PBEsol": "Plane-wave PAW in the DFT code, with a cutoff of 420 eV (the middle of a smooth one), 4 × 2 k-points shifted off Γ, Gaussian smearing of 0.15 eV extrapolated to zero, and a dipole correction. Sites and saddles were run without spin, unless a test of each found a lower magnetic state. Each site and saddle is converged to 0.03 eV/Å on DFT's own forces, and each saddle's DFT curvature along its path is negative or nearly zero, unless a doubt says otherwise. Forces had an SCF tolerance of 1e-6 eV an atom, which is looser than the default. Each energy had the default, and the program's search for lower electronic states. In a magnetic slab that search keeps the order of the slab's moments.", "r²SCAN+rVV10": "Converged in the same way at its own lattice constant (+0.8%), with a cutoff of 510 eV. Its points began at PBEsol's, and it had no search of its own for other sites or paths.", "RPBE": "Converged in the same way at its own lattice constant (+2.3%), with a cutoff of 420 eV. Its points began at PBEsol's, and it had no search of its own for other sites or paths.", "search": "The learned potential PET-OMat-S v1.0.0 and then PET-OMAD-S v1.0.0, corrected to this case's 38 PBEsol points, proposed the structures. From 21 unlike places it found 7 sites and traced 6 paths between sites, and 3 exchanges with one surface atom, of which DFT followed the lowest if it came within about 0.6 eV of the hops. Every energy here is DFT's, but which sites a saddle joins, and the stability of each point in other directions, rest on that corrected potential.", "left_out": "The energies have no zero-point or thermal part, and no spin–orbit coupling. The cell is neutral, and the surface has no defects but those named."}, "known_errors": ["Against 5 measured barriers along steps, r²SCAN+rVV10's median error is 35% (0.27 eV), and against 10 measured Ehrlich–Schwoebel barriers it is 0.15 eV (120% of their mean size), with 0.68 eV the worst. PBEsol's are 39% and 136%, and RPBE's 30% and 98%. Always guessing the median measured value would err by 18% and 0.05 eV (44%), so both miss our marks. It was noticed afterwards that one measured descent probably counts from a trap at the step's brink. Counted so, r²SCAN+rVV10's median error falls to 0.10 eV (85%), which still misses. Real steps have kinks, at which descent can be easier. On flat faces, mostly of metals, r²SCAN+rVV10's barriers have a median error of 26% against 87 measurements, which misses our mark of 20%.", "Against 26 measured adsorption energies of metal atoms, nearly all on metals, r²SCAN+rVV10's median error is 26% (0.53 eV; always guessing the measured median gives 15%), and it binds too strongly in 21. That misses our mark of 10%.", "A harder search from other starts, begun on another potential, was made for 7 random cases of this sort (1 slower one had not ended, and may do worse). It changed none of 27 barriers by over 0.03 eV, and 1 more had a value in only one of the searches. Rearranged structures are only met by chance, and it met one over 0.1 eV below the usual search's lowest in none of those cases.", "In 4 random cases at steps, one more layer with a finer k-mesh and more vacuum changed barriers by a mean of 0.02 eV (4% of their mean size) and at most 0.05 eV, and adsorption energies by a mean of 0.01 eV (1% or less of their mean size) and at most 0.01 eV. It changed one case's Ehrlich–Schwoebel barriers by more, from +0.09 to -0.06 eV by a hop, and from -0.07 to -0.16 by exchange. Wider terraces weren't tried. "], "meanings": "An adsorption energy is from the clean slab and the free atom, and is negative where the atom binds. The terrace's hop runs along the step, between the first and second rows behind the edge's own. A barrier for descending counts from the lowest site at the brink, or from the terrace's if the brink has none. An Ehrlich–Schwoebel barrier is the descent's saddle less that of the terrace's hop. In an exchange the adatom takes the place of an atom of the edge, and pushes it out to the step's foot. Exchange on the terrace and along the foot isn't covered, though on some (100) faces it is the terrace's easier move.", "doubts": ["Some of these results are doubtful; see the notes after them."], "energies_eV": {"barrier for hopping on the terrace": {"PBEsol": 0.309, "r²SCAN+rVV10": 0.261, "RPBE": 0.289}, "barrier for hopping along the step's foot": {"PBEsol": 0.648, "r²SCAN+rVV10": 0.706, "RPBE": 0.585}, "barrier for descending by a hop": {"PBEsol": 1.33, "r²SCAN+rVV10": 1.351, "RPBE": 1.156}, "Ehrlich–Schwoebel barrier, by a hop": {"PBEsol": 1.059, "r²SCAN+rVV10": 1.029, "RPBE": 0.897}, "barrier for descending by exchange": {"PBEsol": 0.693, "r²SCAN+rVV10": 0.791, "RPBE": 0.875}, "Ehrlich–Schwoebel barrier, by exchange": {"PBEsol": 0.422, "r²SCAN+rVV10": 0.469, "RPBE": 0.616}, "energy at the step's foot, from the terrace": {"PBEsol": -0.64, "r²SCAN+rVV10": -0.772, "RPBE": -0.476}, "adsorption energy at the step's foot": {"PBEsol": -6.247, "r²SCAN+rVV10": -5.61, "RPBE": -5.045}}, "agreement_between_methods": ["The barrier for hopping along the step's foot spans 0.121 eV among these 3 methods, or 19% of their mean size.", "The adsorption energy at the step's foot spans 1.202 eV among these 3 methods, or 21% of their mean size.", "Of descent by a hop and descent by exchange, descent by exchange is lower in PBEsol, r²SCAN+rVV10 and RPBE.", "They agree on the sign of each energy that more than one of them gives."], "rates_per_second": {"about": "At 25, 100, 250 and 400 °C, for crossing one copy of that saddle from the site that its barrier counts from, by transition-state theory with no tunnelling or recrossing. Every method takes PBEsol's prefactors, which treat the adatom alone, on a held slab, as a quantum harmonic oscillator. The prefactors haven't been checked against measurements, and an error of 0.1 eV in a barrier changes a rate 49-fold at 25 °C and 5.6-fold at 400 °C.", "hopping on the terrace": {"prefactor": "3.2e12, 3.2e12, 3.1e12, 3.1e12 (from vibrations of 3.4, 3.5 and 6.5 THz at the site, and 4.0 and 6.2 THz across the saddle)", "PBEsol": "1.9e7, 2.1e8, 3.3e9, 1.5e10", "r²SCAN+rVV10": "1.2e8, 9.4e8, 9.6e9, 3.5e10", "RPBE": "4.1e7, 3.9e8, 5.2e9, 2.1e10", "fastest_over_slowest": "6.5, 4.4, 2.9, 2.3"}, "hopping along the step's foot": {"prefactor": "3.9e12, 3.9e12, 3.9e12, 3.9e12 (from vibrations of 3.8, 4.6 and 5.2 THz at the site, and 3.7 and 6.3 THz across the saddle)", "PBEsol": "4.4e1, 6.9e3, 2.2e6, 5.5e7", "r²SCAN+rVV10": "4.6e0, 1.1e3, 6.2e5, 2.0e7", "RPBE": "5.1e2, 4.9e4, 9.0e6, 1.6e8", "fastest_over_slowest": "1.1e2, 43, 15, 8.1"}, "descending by a hop": {"prefactor": "3.4e12, 3.4e12, 3.4e12, 3.4e12 (from vibrations of 3.4, 3.6 and 6.6 THz at the site, and 3.8 and 6.2 THz across the saddle)", "PBEsol": "1.1e-10, 3.7e-6, 5.2e-1, 3.7e2", "r²SCAN+rVV10": "5.0e-11, 1.9e-6, 3.3e-1, 2.6e2", "RPBE": "9.9e-8, 8.3e-4, 2.5e1, 7.5e3", "fastest_over_slowest": "2.0e3, 4.3e2, 76, 29"}, "descending by exchange": {"prefactor": "3.2e12, 3.2e12, 3.1e12, 3.1e12 (assumed to be that for hopping on the terrace, so these rates may be tenfold off or more)", "PBEsol": "6.1e0, 1.4e3, 6.6e5, 2.0e7", "r²SCAN+rVV10": "1.3e-1, 6.5e1, 7.5e4, 3.7e6", "RPBE": "5.1e-3, 4.8e0, 1.2e4, 8.8e5", "fastest_over_slowest": "1.2e3, 2.9e2, 57, 23"}}, "sites_and_saddles_in_PBEsol": {"terrace site": {"nearest_neighbours_A": "2 Hf at 2.48, 1 Hf at 2.51", "distance_beyond_the_edge's_row_A": -4.44, "height_over_the_edge's_row_A": 1.8, "most_displaced_atom_of_the_slab": "Hf, by 0.06 Å", "adatom's_Hirshfeld_moment_muB": 0.0, "change_in_the_work_function_eV": -0.02, "atoms_around_the_adatom_A": "Ni 0.00 0.00 0.00; Hf 1.56 -0.50 -1.86; Hf -1.57 -0.50 -1.86; Hf 0.00 2.16 -1.27; Hf 0.00 -3.18 -2.38; Hf 3.14 2.23 -1.26; Hf -3.15 2.23 -1.27"}, "saddle on the terrace": {"energy_over_the_terrace_site_eV": 0.309, "nearest_neighbours_A": "1 Hf at 2.42, 1 Hf at 2.45, 1 Hf at 2.73", "distance_beyond_the_edge's_row_A": -3.75, "height_over_the_edge's_row_A": 1.77, "most_displaced_atom_of_the_slab": "Hf, by 0.17 Å", "adatom's_Hirshfeld_moment_muB": 0.0, "change_in_the_work_function_eV": -0.02, "adatom's_rough_share_of_the_motion_along_the_path": 0.83, "atoms_around_the_adatom_A": "Ni 0.00 0.00 0.00; Hf -0.46 -1.19 -2.06; Hf 1.18 1.59 -1.45; Hf -1.87 1.49 -1.32; Hf 2.68 -1.18 -1.91; Hf -0.41 1.13 -3.98; Hf -0.39 4.09 -0.87"}, "site at the brink": {"energy_over_the_terrace_site_eV": 0.037, "nearest_neighbours_A": "1 Hf at 2.44, 2 Hf at 2.49", "distance_beyond_the_edge's_row_A": -1.64, "height_over_the_edge's_row_A": 1.75, "most_displaced_atom_of_the_slab": "Hf, by 0.07 Å", "adatom's_Hirshfeld_moment_muB": 0.0, "change_in_the_work_function_eV": 0.02, "atoms_around_the_adatom_A": "Ni 0.00 0.00 0.00; Hf 0.00 2.06 -1.31; Hf 1.56 -0.53 -1.86; Hf -1.57 -0.53 -1.86; Hf 3.16 1.97 -1.31; Hf -3.16 1.97 -1.31; Hf 0.00 -3.24 -2.41"}, "saddle of the descent by a hop": {"energy_over_the_terrace_site_eV": 1.368, "nearest_neighbours_A": "2 Hf at 2.40", "distance_beyond_the_edge's_row_A": 1.18, "height_over_the_edge's_row_A": 1.46, "most_displaced_atom_of_the_slab": "Hf, by 0.05 Å", "adatom's_Hirshfeld_moment_muB": 0.0, "change_in_the_work_function_eV": 0.08, "adatom's_rough_share_of_the_motion_along_the_path": 0.86, "atoms_around_the_adatom_A": "Ni 0.00 0.00 0.00; Hf -1.54 -0.80 -1.66; Hf 1.54 -0.80 -1.66; Hf 0.00 -3.35 -2.20; Hf 1.57 1.63 -3.56; Hf -1.57 1.63 -3.56"}, "saddle of the descent by exchange": {"energy_over_the_terrace_site_eV": 0.731, "nearest_neighbours_A": "1 Hf at 2.41, 1 Hf at 2.42, 1 Hf at 2.59, 1 Hf at 2.69", "distance_beyond_the_edge's_row_A": -0.81, "height_over_the_edge's_row_A": 0.9, "most_displaced_atom_of_the_slab": "Hf, by 1.08 Å, with its neighbours 1 Ni at 2.41, 1 Hf at 2.77, 1 Hf at 2.91, 1 Hf at 2.95, 1 Hf at 3.14, 1 Hf at 3.28 Å", "adatom's_Hirshfeld_moment_muB": 0.0, "change_in_the_work_function_eV": 0.07, "adatom's_rough_share_of_the_motion_along_the_path": 0.63, "atoms_around_the_adatom_A": "Ni 0.00 0.00 0.00; Hf -1.31 1.91 -0.68; Hf 0.98 -1.82 -1.25; Hf 2.37 0.89 -0.54; Hf -2.08 -1.24 -1.17; Hf 0.61 0.74 -2.87; Hf -2.43 0.88 -3.20"}, "site at the step's foot": {"energy_over_the_terrace_site_eV": -0.64, "nearest_neighbours_A": "2 Hf at 2.49, 2 Hf at 2.61", "distance_beyond_the_edge's_row_A": 2.1, "height_over_the_edge's_row_A": -0.5, "most_displaced_atom_of_the_slab": "Hf, by 0.10 Å", "adatom's_Hirshfeld_moment_muB": 0.0, "change_in_the_work_function_eV": 0.05, "atoms_around_the_adatom_A": "Ni 0.00 0.00 0.00; Hf -1.60 0.29 -1.88; Hf 1.60 0.29 -1.88; Hf -1.58 -2.08 0.06; Hf 1.58 -2.08 0.06; Hf 0.00 2.87 -1.21; Hf 0.00 -2.36 -2.41"}, "saddle along the step's foot": {"energy_over_the_terrace_site_eV": 0.008, "nearest_neighbours_A": "1 Hf at 2.34, 1 Hf at 2.53", "distance_beyond_the_edge's_row_A": 3.15, "height_over_the_edge's_row_A": -0.66, "most_displaced_atom_of_the_slab": "Hf, by 0.24 Å", "adatom's_Hirshfeld_moment_muB": 0.0, "change_in_the_work_function_eV": 0.01, "adatom's_rough_share_of_the_motion_along_the_path": 0.93, "atoms_around_the_adatom_A": "Ni 0.00 0.00 0.00; Hf -0.67 -0.79 -2.10; Hf 0.98 1.90 -1.35; Hf -0.59 -2.98 -0.11; Hf -2.11 1.81 -1.24; Hf 2.40 -0.77 -1.79; Hf 2.53 -3.22 -0.03"}}, "clean_surface": {"work_function_eV": {"PBEsol": 4.02, "r²SCAN+rVV10": 4.0, "RPBE": 3.8}, "largest_Hirshfeld_moment_of_an_atom_muB": {"PBEsol": 0.0, "r²SCAN+rVV10": 0.83, "RPBE": 0.3}}, "free_atom": {"moment_muB": {"PBEsol": 2.0, "r²SCAN+rVV10": 2.0, "RPBE": 2.0}}, "notes_on_the_results": {"doubts": ["For the saddle on the terrace and clean slab, the program warned in r²SCAN+rVV10 that a lower magnetic order may exist.", "For the saddle on the terrace, the program warned in r²SCAN+rVV10 that it couldn't confirm the electronic state as the lowest.", "For the saddle on the terrace, the program warned in RPBE of uncompensated moments.", "For the saddle on the terrace and site at the step's foot, the program warned in RPBE that it couldn't confirm the electronic state as the lowest.", "The clean slab is magnetic in r²SCAN+rVV10 (up to 0.83 μB on an atom) and RPBE (up to 0.30 μB on an atom), but not in PBEsol. That magnetism may be an error of the functional, which its values then carry."]}, "run_times": ["r²SCAN+rVV10 relaxation of a bulk metal in the DFT code (2 atoms): 16 s on 8 vCPUs (AMD EPYC).", "r²SCAN+rVV10 relaxation of a clean slab (108 atoms): 585 s on one H100.", "PBEsol relaxation of a bulk metal in the DFT code (2 atoms): 10 s on 8 vCPUs (AMD EPYC).", "PBEsol relaxation of a clean slab, 2 runs (108 atoms): 28 to 57 s each on one H100.", "search for sites and paths on the learned potential PET-OMat-S v1.0.0 (109 atoms): 662 s on 8 vCPUs (AMD EPYC).", "PBEsol single points that steer the search in the DFT code, 8 runs (109 atoms): 25 to 56 s each on one H100.", "search for sites and paths on the learned potential PET-OMAD-S v1.0.0, corrected to the DFT points so far, 4 runs (109 atoms): 234 to 361 s each on 8 vCPUs (AMD EPYC).", "PBEsol points that settle a minimum, and its search for lower states, in the DFT code, 4 runs (109 atoms): 67 to 72 s each on one H100.", "PBEsol points that settle a saddle, and its search for lower states, in the DFT code, 4 runs (109 atoms): 81 to 82 s each on one H100.", "PBEsol single point of a clean slab, with the search for lower states, in the DFT code (108 atoms): 55 s on one H100.", "PBEsol states of a free atom in the DFT code (1 atoms): 58 s on 8 vCPUs (AMD EPYC).", "PBEsol single points for the adatom's vibrations in the DFT code, 6 runs (109 atoms): 48 to 63 s each on one H100.", "r²SCAN+rVV10 single point of a clean slab, with the search for lower states, in the DFT code (108 atoms): 165 s on one H100.", "r²SCAN+rVV10 states of a free atom in the DFT code (1 atoms): 150 s on 8 vCPUs (AMD EPYC).", "r²SCAN+rVV10 points that settle a minimum, and its search for lower states, in the DFT code, 3 runs (109 atoms): 244 to 320 s each on one H100.", "r²SCAN+rVV10 points that settle a saddle, and its search for lower states, in the DFT code, 4 runs (109 atoms): 295 to 572 s each on one H100.", "RPBE relaxation of a bulk metal in the DFT code (2 atoms): 22 s on 8 vCPUs (AMD EPYC).", "RPBE relaxation of a clean slab, 2 runs (108 atoms): 113 to 248 s each on one H100.", "RPBE single point of a clean slab, with the search for lower states, in the DFT code (108 atoms): 318 s on one H100.", "RPBE states of a free atom in the DFT code (1 atoms): 18 s on 8 vCPUs (AMD EPYC).", "RPBE points that settle a minimum, and its search for lower states, in the DFT code, 3 runs (109 atoms): 305 to 377 s each on one H100.", "RPBE points that settle a saddle, and its search for lower states, in the DFT code, 4 runs (109 atoms): 291 to 445 s each on one H100."]}